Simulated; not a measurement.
{"series": "the reactions of one O vacancy (at O208, a vacancy of O) in a stack of SiO₂ on strained Si₀.₅Ge₀.₅(001), by the reagent", "what_changes": "the reagent", "about": "These values are gathered from the members' own records, and the series may have further members that aren't given here. A pair of members is compared in the methods that have both. The methods disagree on it if two put it in opposite orders, each by more than any stated margin, and it's otherwise too close to tell if one is within that margin. Signs are counted likewise. A percentage is null where the mean size is within the margin. Agreement between methods doesn't show that they're right.", "quantities": [{"quantity": "the barrier from the start, in eV", "methods_and_checks": [{"for": ["H that leaves"], "about": "Plane-wave PAW DFT, with waves that fade out about a cutoff of 510 eV and end at 561, the one k-point (¼, ¼, ¼) and 0.01 eV of Gaussian smearing. A learned potential proposed each route, and r²SCAN and HSE06 each relaxed its ends and its elastic band, unless a member's note says otherwise. The other hybrids are single points on HSE06's path, and the other functionals on r²SCAN's. Each member has its own lowest route, so the partner atoms can differ, as well as what the series changes. A route has a start and an end. Each is this route's own local minimum, with the reactants or the products side by side, and their lowest form can lie well under it. Against 10 measured activation energies of H₂'s reaction with dangling bonds and of the H's loss, with zero-point terms, HSE06 was 0.35 eV off on average (16% of their size). That missed our marks, but beat predicting no change between like cases. The others' mean misses were: HISS 0.36 eV (17%), r²SCAN 0.39 eV (18%). At the Si and Ge of a channel, its barriers counted from H₂ in the gas were on average 0.33 eV too low (21%), and its energies to free an H atom 0.48 eV too high (18%). Some of the measured barriers count from H₂ dissolved in the oxide, which could move that first error by 0.1 eV (6%) either way. Those are all in Si, SiGe, SiC or SiO₂, and no other material's, passivant's or step's energy was checked. On SiO₂ on strained Si₀.₅Ge₀.₅(001): The disorder of so small a cell leaves a built-in field of about 0.5 V/nm in the film, in HSE06, which shifts its levels with depth."}, {"for": ["HCl", "HF", "H₂", "H₂O"], "about": "Plane-wave PAW DFT, with waves that fade out about a cutoff of 510 eV and end at 561, the one k-point (¼, ¼, ¼) and 0.01 eV of Gaussian smearing. A learned potential proposed each route, and r²SCAN and HSE06 each relaxed its ends and its elastic band, unless a member's note says otherwise. The other hybrids are single points on HSE06's path, and the other functionals on r²SCAN's. Each member has its own lowest route, so the partner atoms can differ, as well as what the series changes. A route has a start and an end. Each is this route's own local minimum, with the reactants or the products side by side, and their lowest form can lie well under it. A site alone was relaxed once from the clean stack's structure, with no search for lower forms. Against 10 measured activation energies of H₂'s reaction with dangling bonds and of the H's loss, with zero-point terms, HSE06 was 0.35 eV off on average (16% of their size). That missed our marks, but beat predicting no change between like cases. The others' mean misses were: HISS 0.36 eV (17%), r²SCAN 0.39 eV (18%). At the Si and Ge of a channel, its barriers counted from H₂ in the gas were on average 0.33 eV too low (21%), and its energies to free an H atom 0.48 eV too high (18%). Some of the measured barriers count from H₂ dissolved in the oxide, which could move that first error by 0.1 eV (6%) either way. Those are all in Si, SiGe, SiC or SiO₂, and no other material's, passivant's or step's energy was checked. On SiO₂ on strained Si₀.₅Ge₀.₅(001): The disorder of so small a cell leaves a built-in field of about 0.5 V/nm in the film, in HSE06, which shifts its levels with depth."}], "members": [{"member": "H that leaves", "note": "The step is Si–H–Si → Si–Si + H on a nearby anion, in a cell of charge +1.", "HSE06": 1.79, "HISS": 2.01, "r²SCAN": 1.83}, {"member": "HCl", "note": "The step is Si–Si + HCl → Si–Cl + H–Si.", "HSE06": 0.64, "HISS": 0.74, "r²SCAN": 0.51, "r²SCAN+rVV10": 0.51, "RPBE": 0.6}, {"member": "HF", "note": "The step is Si–Si + HF → Si–F + H–Si. In r²SCAN another route's start, with the reactants placed otherwise, lies 0.17 eV under this one's, so the barrier from there is that much higher.", "HSE06": 0.78, "HISS": 0.86, "r²SCAN": 0.75, "r²SCAN+rVV10": 0.75, "RPBE": 0.78}, {"member": "H₂", "note": "The step is Si–Si + H₂ → Si–H + H–Si. In r²SCAN another route's start, with the reactants placed otherwise, lies 0.07 eV under this one's, so the barrier from there is that much higher.", "HSE06": 1.45, "HISS": 1.55, "r²SCAN": 1.4, "r²SCAN+rVV10": 1.4, "RPBE": 1.45}, {"member": "H₂O", "note": "The step is Si–Si + H₂O → Si–OH + H–Si. In HSE06 and r²SCAN the step between the relaxed ends differs from its name, as Si98–O209 is bonded at both ends. In r²SCAN another route's start, with the reactants placed otherwise, lies 0.14 eV under this one's, so the barrier from there is that much higher.", "HSE06": 0.3, "HISS": 0.28, "r²SCAN": 0.32, "r²SCAN+rVV10": 0.32, "RPBE": 0.44}], "agreement": {"margin": 0.05, "all methods": {"on_each_member's_sign": {"agree": 5, "disagree": 0}, "on_each_pair's_order": {"agree": 10, "disagree": 0}}, "HISS against HSE06": {"on_each_member's_sign": {"agree": 5, "disagree": 0}, "on_each_pair's_order": {"agree": 10, "disagree": 0}, "mean_difference": 0.096, "mean_absolute_difference_as_percent_of_the_mean_size": 10.5, "mean_absolute_difference_in_changes_between_members_as_percent_of_their_mean_size": 13.2}, "r²SCAN against HSE06": {"on_each_member's_sign": {"agree": 5, "disagree": 0}, "on_each_pair's_order": {"agree": 10, "disagree": 0}, "mean_difference": -0.03, "mean_absolute_difference_as_percent_of_the_mean_size": 5.4, "mean_absolute_difference_in_changes_between_members_as_percent_of_their_mean_size": 10.8}, "r²SCAN+rVV10 against HSE06": {"on_each_member's_sign": {"agree": 4, "disagree": 0}, "on_each_pair's_order": {"agree": 6, "disagree": 0}, "mean_difference": -0.0475, "mean_absolute_difference_as_percent_of_the_mean_size": 7.3, "mean_absolute_difference_in_changes_between_members_as_percent_of_their_mean_size": 13.1}, "RPBE against HSE06": {"on_each_member's_sign": {"agree": 4, "disagree": 0}, "on_each_pair's_order": {"agree": 6, "disagree": 0}, "mean_difference": 0.025, "mean_absolute_difference_as_percent_of_the_mean_size": 5.7, "mean_absolute_difference_in_changes_between_members_as_percent_of_their_mean_size": 15.0}}}, {"quantity": "the reverse barrier, in eV", "methods_and_checks": [{"for": ["H that leaves"], "about": "Plane-wave PAW DFT, with waves that fade out about a cutoff of 510 eV and end at 561, the one k-point (¼, ¼, ¼) and 0.01 eV of Gaussian smearing. A learned potential proposed each route, and r²SCAN and HSE06 each relaxed its ends and its elastic band, unless a member's note says otherwise. The other hybrids are single points on HSE06's path, and the other functionals on r²SCAN's. Each member has its own lowest route, so the partner atoms can differ, as well as what the series changes. A route has a start and an end. Each is this route's own local minimum, with the reactants or the products side by side, and their lowest form can lie well under it. Against 10 measured activation energies of H₂'s reaction with dangling bonds and of the H's loss, with zero-point terms, HSE06 was 0.35 eV off on average (16% of their size). That missed our marks, but beat predicting no change between like cases. The others' mean misses were: HISS 0.36 eV (17%), r²SCAN 0.39 eV (18%). At the Si and Ge of a channel, its barriers counted from H₂ in the gas were on average 0.33 eV too low (21%), and its energies to free an H atom 0.48 eV too high (18%). Some of the measured barriers count from H₂ dissolved in the oxide, which could move that first error by 0.1 eV (6%) either way. Those are all in Si, SiGe, SiC or SiO₂, and no other material's, passivant's or step's energy was checked. On SiO₂ on strained Si₀.₅Ge₀.₅(001): The disorder of so small a cell leaves a built-in field of about 0.5 V/nm in the film, in HSE06, which shifts its levels with depth."}, {"for": ["HCl", "HF", "H₂", "H₂O"], "about": "Plane-wave PAW DFT, with waves that fade out about a cutoff of 510 eV and end at 561, the one k-point (¼, ¼, ¼) and 0.01 eV of Gaussian smearing. A learned potential proposed each route, and r²SCAN and HSE06 each relaxed its ends and its elastic band, unless a member's note says otherwise. The other hybrids are single points on HSE06's path, and the other functionals on r²SCAN's. Each member has its own lowest route, so the partner atoms can differ, as well as what the series changes. A route has a start and an end. Each is this route's own local minimum, with the reactants or the products side by side, and their lowest form can lie well under it. A site alone was relaxed once from the clean stack's structure, with no search for lower forms. Against 10 measured activation energies of H₂'s reaction with dangling bonds and of the H's loss, with zero-point terms, HSE06 was 0.35 eV off on average (16% of their size). That missed our marks, but beat predicting no change between like cases. The others' mean misses were: HISS 0.36 eV (17%), r²SCAN 0.39 eV (18%). At the Si and Ge of a channel, its barriers counted from H₂ in the gas were on average 0.33 eV too low (21%), and its energies to free an H atom 0.48 eV too high (18%). Some of the measured barriers count from H₂ dissolved in the oxide, which could move that first error by 0.1 eV (6%) either way. Those are all in Si, SiGe, SiC or SiO₂, and no other material's, passivant's or step's energy was checked. On SiO₂ on strained Si₀.₅Ge₀.₅(001): The disorder of so small a cell leaves a built-in field of about 0.5 V/nm in the film, in HSE06, which shifts its levels with depth."}], "members": [{"member": "H that leaves", "note": "The step is Si–H–Si → Si–Si + H on a nearby anion, in a cell of charge +1.", "HSE06": 1.01, "HISS": 1.14, "r²SCAN": 0.92}, {"member": "HCl", "note": "The step is Si–Si + HCl → Si–Cl + H–Si.", "HSE06": 1.95, "HISS": 2.14, "r²SCAN": 1.82, "r²SCAN+rVV10": 1.81, "RPBE": 1.63}, {"member": "HF", "note": "The step is Si–Si + HF → Si–F + H–Si. In r²SCAN another route's start, with the reactants placed otherwise, lies 0.17 eV under this one's, so the barrier from there is that much higher.", "HSE06": 2.4, "HISS": 2.69, "r²SCAN": 2.43, "r²SCAN+rVV10": 2.4, "RPBE": 2.05}, {"member": "H₂", "note": "The step is Si–Si + H₂ → Si–H + H–Si. In r²SCAN another route's start, with the reactants placed otherwise, lies 0.07 eV under this one's, so the barrier from there is that much higher.", "HSE06": 2.08, "HISS": 2.34, "r²SCAN": 2.05, "r²SCAN+rVV10": 2.03, "RPBE": 1.77}, {"member": "H₂O", "note": "The step is Si–Si + H₂O → Si–OH + H–Si. In HSE06 and r²SCAN the step between the relaxed ends differs from its name, as Si98–O209 is bonded at both ends. In r²SCAN another route's start, with the reactants placed otherwise, lies 0.14 eV under this one's, so the barrier from there is that much higher.", "HSE06": 1.44, "HISS": 1.64, "r²SCAN": 1.52, "r²SCAN+rVV10": 1.49, "RPBE": 1.3}], "agreement": {"margin": 0.05, "all methods": {"on_each_member's_sign": {"agree": 5, "disagree": 0}, "on_each_pair's_order": {"agree": 10, "disagree": 0}}, "HISS against HSE06": {"on_each_member's_sign": {"agree": 5, "disagree": 0}, "on_each_pair's_order": {"agree": 10, "disagree": 0}, "mean_difference": 0.214, "mean_absolute_difference_as_percent_of_the_mean_size": 12.0, "mean_absolute_difference_in_changes_between_members_as_percent_of_their_mean_size": 11.4}, "r²SCAN against HSE06": {"on_each_member's_sign": {"agree": 5, "disagree": 0}, "on_each_pair's_order": {"agree": 10, "disagree": 0}, "mean_difference": -0.028, "mean_absolute_difference_as_percent_of_the_mean_size": 4.1, "mean_absolute_difference_in_changes_between_members_as_percent_of_their_mean_size": 15.8}, "r²SCAN+rVV10 against HSE06": {"on_each_member's_sign": {"agree": 4, "disagree": 0}, "on_each_pair's_order": {"agree": 6, "disagree": 0}, "mean_difference": -0.035, "mean_absolute_difference_as_percent_of_the_mean_size": 3.0, "mean_absolute_difference_in_changes_between_members_as_percent_of_their_mean_size": 20.6}, "RPBE against HSE06": {"on_each_member's_sign": {"agree": 4, "disagree": 0}, "on_each_pair's_order": {"agree": 6, "disagree": 0}, "mean_difference": -0.28, "mean_absolute_difference_as_percent_of_the_mean_size": 14.2, "mean_absolute_difference_in_changes_between_members_as_percent_of_their_mean_size": 21.3}}}, {"quantity": "the reaction energy, in eV", "methods_and_checks": [{"for": ["H that leaves"], "about": "Plane-wave PAW DFT, with waves that fade out about a cutoff of 510 eV and end at 561, the one k-point (¼, ¼, ¼) and 0.01 eV of Gaussian smearing. A learned potential proposed each route, and r²SCAN and HSE06 each relaxed its ends and its elastic band, unless a member's note says otherwise. The other hybrids are single points on HSE06's path, and the other functionals on r²SCAN's. Each member has its own lowest route, so the partner atoms can differ, as well as what the series changes. A route has a start and an end. Each is this route's own local minimum, with the reactants or the products side by side, and their lowest form can lie well under it. Against 10 measured activation energies of H₂'s reaction with dangling bonds and of the H's loss, with zero-point terms, HSE06 was 0.35 eV off on average (16% of their size). That missed our marks, but beat predicting no change between like cases. The others' mean misses were: HISS 0.36 eV (17%), r²SCAN 0.39 eV (18%). At the Si and Ge of a channel, its barriers counted from H₂ in the gas were on average 0.33 eV too low (21%), and its energies to free an H atom 0.48 eV too high (18%). Some of the measured barriers count from H₂ dissolved in the oxide, which could move that first error by 0.1 eV (6%) either way. Those are all in Si, SiGe, SiC or SiO₂, and no other material's, passivant's or step's energy was checked. On SiO₂ on strained Si₀.₅Ge₀.₅(001): The disorder of so small a cell leaves a built-in field of about 0.5 V/nm in the film, in HSE06, which shifts its levels with depth."}, {"for": ["HCl", "HF", "H₂", "H₂O"], "about": "Plane-wave PAW DFT, with waves that fade out about a cutoff of 510 eV and end at 561, the one k-point (¼, ¼, ¼) and 0.01 eV of Gaussian smearing. A learned potential proposed each route, and r²SCAN and HSE06 each relaxed its ends and its elastic band, unless a member's note says otherwise. The other hybrids are single points on HSE06's path, and the other functionals on r²SCAN's. Each member has its own lowest route, so the partner atoms can differ, as well as what the series changes. A route has a start and an end. Each is this route's own local minimum, with the reactants or the products side by side, and their lowest form can lie well under it. A site alone was relaxed once from the clean stack's structure, with no search for lower forms. Against 10 measured activation energies of H₂'s reaction with dangling bonds and of the H's loss, with zero-point terms, HSE06 was 0.35 eV off on average (16% of their size). That missed our marks, but beat predicting no change between like cases. The others' mean misses were: HISS 0.36 eV (17%), r²SCAN 0.39 eV (18%). At the Si and Ge of a channel, its barriers counted from H₂ in the gas were on average 0.33 eV too low (21%), and its energies to free an H atom 0.48 eV too high (18%). Some of the measured barriers count from H₂ dissolved in the oxide, which could move that first error by 0.1 eV (6%) either way. Those are all in Si, SiGe, SiC or SiO₂, and no other material's, passivant's or step's energy was checked. On SiO₂ on strained Si₀.₅Ge₀.₅(001): The disorder of so small a cell leaves a built-in field of about 0.5 V/nm in the film, in HSE06, which shifts its levels with depth."}], "members": [{"member": "H that leaves", "note": "The step is Si–H–Si → Si–Si + H on a nearby anion, in a cell of charge +1.", "HSE06": 0.78, "HISS": 0.87, "r²SCAN": 0.92}, {"member": "HCl", "note": "The step is Si–Si + HCl → Si–Cl + H–Si.", "HSE06": -1.31, "HISS": -1.4, "r²SCAN": -1.32, "r²SCAN+rVV10": -1.3, "RPBE": -1.04}, {"member": "HF", "note": "The step is Si–Si + HF → Si–F + H–Si. In r²SCAN another route's start, with the reactants placed otherwise, lies 0.17 eV under this one's, so the barrier from there is that much higher.", "HSE06": -1.62, "HISS": -1.83, "r²SCAN": -1.68, "r²SCAN+rVV10": -1.65, "RPBE": -1.26}, {"member": "H₂", "note": "The step is Si–Si + H₂ → Si–H + H–Si. In r²SCAN another route's start, with the reactants placed otherwise, lies 0.07 eV under this one's, so the barrier from there is that much higher.", "HSE06": -0.64, "HISS": -0.79, "r²SCAN": -0.65, "r²SCAN+rVV10": -0.63, "RPBE": -0.32}, {"member": "H₂O", "note": "The step is Si–Si + H₂O → Si–OH + H–Si. In HSE06 and r²SCAN the step between the relaxed ends differs from its name, as Si98–O209 is bonded at both ends. In r²SCAN another route's start, with the reactants placed otherwise, lies 0.14 eV under this one's, so the barrier from there is that much higher.", "HSE06": -1.14, "HISS": -1.36, "r²SCAN": -1.2, "r²SCAN+rVV10": -1.17, "RPBE": -0.85}], "agreement": {"margin": 0.05, "all methods": {"on_each_member's_sign": {"agree": 5, "disagree": 0}, "on_each_pair's_order": {"agree": 9, "disagree": 0, "too_close_to_tell": 1}}, "HISS against HSE06": {"on_each_member's_sign": {"agree": 5, "disagree": 0}, "on_each_pair's_order": {"agree": 9, "disagree": 0, "too_close_to_tell": 1}, "mean_difference": -0.116, "mean_absolute_difference_as_percent_of_the_mean_size": 13.8, "mean_absolute_difference_in_changes_between_members_as_percent_of_their_mean_size": 13.5}, "r²SCAN against HSE06": {"on_each_member's_sign": {"agree": 5, "disagree": 0}, "on_each_pair's_order": {"agree": 10, "disagree": 0}, "mean_difference": 0.0, "mean_absolute_difference_as_percent_of_the_mean_size": 5.1, "mean_absolute_difference_in_changes_between_members_as_percent_of_their_mean_size": 8.2}, "r²SCAN+rVV10 against HSE06": {"on_each_member's_sign": {"agree": 4, "disagree": 0}, "on_each_pair's_order": {"agree": 6, "disagree": 0}, "mean_difference": -0.01, "mean_absolute_difference_as_percent_of_the_mean_size": 1.7, "mean_absolute_difference_in_changes_between_members_as_percent_of_their_mean_size": 5.1}, "RPBE against HSE06": {"on_each_member's_sign": {"agree": 4, "disagree": 0}, "on_each_pair's_order": {"agree": 6, "disagree": 0}, "mean_difference": 0.31, "mean_absolute_difference_as_percent_of_the_mean_size": 26.3, "mean_absolute_difference_in_changes_between_members_as_percent_of_their_mean_size": 9.6}}}, {"quantity": "the top's height over the separated reactants, with the site neutral, any molecule in the gas and any carrier at the band edge of Si₀.₅Ge₀.₅, in eV", "methods_and_checks": ["Plane-wave PAW DFT, with waves that fade out about a cutoff of 510 eV and end at 561, the one k-point (¼, ¼, ¼) and 0.01 eV of Gaussian smearing. A learned potential proposed each route, and r²SCAN and HSE06 each relaxed its ends and its elastic band, unless a member's note says otherwise. The other hybrids are single points on HSE06's path, and the other functionals on r²SCAN's. Each member has its own lowest route, so the partner atoms can differ, as well as what the series changes. A route has a start and an end. Each is this route's own local minimum, with the reactants or the products side by side, and their lowest form can lie well under it. A site alone was relaxed once from the clean stack's structure, with no search for lower forms. Against 10 measured activation energies of H₂'s reaction with dangling bonds and of the H's loss, with zero-point terms, HSE06 was 0.35 eV off on average (16% of their size). That missed our marks, but beat predicting no change between like cases. The others' mean misses were: HISS 0.36 eV (17%), r²SCAN 0.39 eV (18%). At the Si and Ge of a channel, its barriers counted from H₂ in the gas were on average 0.33 eV too low (21%), and its energies to free an H atom 0.48 eV too high (18%). Some of the measured barriers count from H₂ dissolved in the oxide, which could move that first error by 0.1 eV (6%) either way. Those are all in Si, SiGe, SiC or SiO₂, and no other material's, passivant's or step's energy was checked. On SiO₂ on strained Si₀.₅Ge₀.₅(001): The disorder of so small a cell leaves a built-in field of about 0.5 V/nm in the film, in HSE06, which shifts its levels with depth."], "members": [{"member": "HCl", "note": "The step is Si–Si + HCl → Si–Cl + H–Si.", "HSE06": 1.47, "HISS": 1.44, "r²SCAN": 1.09, "r²SCAN+rVV10": 0.8, "RPBE": 2.0}, {"member": "HF", "note": "The step is Si–Si + HF → Si–F + H–Si. In r²SCAN another route's start, with the reactants placed otherwise, lies 0.17 eV under this one's, so the barrier from there is that much higher.", "HSE06": 0.95, "HISS": 0.97, "r²SCAN": 0.72, "r²SCAN+rVV10": 0.57, "RPBE": 1.26}, {"member": "H₂", "note": "The step is Si–Si + H₂ → Si–H + H–Si. In r²SCAN another route's start, with the reactants placed otherwise, lies 0.07 eV under this one's, so the barrier from there is that much higher.", "HSE06": 1.63, "HISS": 1.68, "r²SCAN": 1.58, "r²SCAN+rVV10": 1.48, "RPBE": 1.94}, {"member": "H₂O", "note": "The step is Si–Si + H₂O → Si–OH + H–Si. In HSE06 and r²SCAN the step between the relaxed ends differs from its name, as Si98–O209 is bonded at both ends. In r²SCAN another route's start, with the reactants placed otherwise, lies 0.14 eV under this one's, so the barrier from there is that much higher.", "HSE06": 0.4, "HISS": 0.36, "r²SCAN": 0.22, "r²SCAN+rVV10": 0.0, "RPBE": 1.02}], "agreement": {"margin": 0.05, "all methods": {"on_each_member's_sign": {"agree": 3, "disagree": 0, "too_close_to_tell": 1}, "on_each_pair's_order": {"agree": 5, "disagree": 1}}, "HISS against HSE06": {"on_each_member's_sign": {"agree": 4, "disagree": 0}, "on_each_pair's_order": {"agree": 6, "disagree": 0}, "mean_difference": 0.0, "mean_absolute_difference_as_percent_of_the_mean_size": 3.1, "mean_absolute_difference_in_changes_between_members_as_percent_of_their_mean_size": 7.6}, "r²SCAN against HSE06": {"on_each_member's_sign": {"agree": 4, "disagree": 0}, "on_each_pair's_order": {"agree": 6, "disagree": 0}, "mean_difference": -0.21, "mean_absolute_difference_as_percent_of_the_mean_size": 18.9, "mean_absolute_difference_in_changes_between_members_as_percent_of_their_mean_size": 24.7}, "r²SCAN+rVV10 against HSE06": {"on_each_member's_sign": {"agree": 3, "disagree": 0, "too_close_to_tell": 1}, "on_each_pair's_order": {"agree": 6, "disagree": 0}, "mean_difference": -0.4, "mean_absolute_difference_as_percent_of_the_mean_size": 36.0, "mean_absolute_difference_in_changes_between_members_as_percent_of_their_mean_size": 37.5}, "RPBE against HSE06": {"on_each_member's_sign": {"agree": 4, "disagree": 0}, "on_each_pair's_order": {"agree": 5, "disagree": 1}, "mean_difference": 0.443, "mean_absolute_difference_as_percent_of_the_mean_size": 39.8, "mean_absolute_difference_in_changes_between_members_as_percent_of_their_mean_size": 27.3}}}]}